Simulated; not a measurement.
{"formula": "YPd8Au2", "space_group": "C2/m", "property": "relaxed structure and formation energy", "method": {"name": "r²SCAN", "program": "dft", "known_error": "On alloys and other crystals with few anions or none in our tests, it missed measured formation enthalpies by 0.05 eV per atom and volumes by 1.5% on average. Its competing phases and elements may have used any of our builds. Put on one zero, their energies agreed within 0.13 meV per atom in nine of ten, but about one magnetic run in fifty ended in another state."}, "notes": ["A learned potential took the relaxation's first steps, and DFT finished it. No distortion of lower symmetry was looked for, except any that an order of spins or orbitals brings, so the crystal may be unstable against one.", "The values with spin–orbit coupling rest on a further run, with no atom moved. All the others leave it out.", "The hull is built from a list of measured and predicted phases of these elements, in the same method. Most of those were relaxed by a learned potential and then loosely by DFT, which in a few left the potential's cell as it was.", "In our tests the cohesive energies of 22 transition metals missed by 0.4 eV per atom on average, and a compound carries its elements' errors in proportion.", "The states at the Fermi level are averaged over about 0.1 eV.", "A label such as Pd1 counts that element's sites, in the structure's order.", "The formation energy is relative to hcp Y (ferromagnetic in r²SCAN, unlike the real metal; the moments lower that metal by about 40 meV per Y atom), fcc Pd (ferromagnetic in r²SCAN, unlike the real metal; the moments lower that metal by about 10 meV per Pd atom) and fcc Au.", "Our list of phases has no other structure of this formula, so none was compared."], "structure": {"cell": {"a": 14.381, "b": 4.056, "c": 6.349, "beta": 105.64}, "sites": [["Y", "2a", 0, 0, 0], ["Pd", "4i", 0.0907, 0, 0.4603], ["Pd", "4i", 0.1831, 0, 0.9102], ["Pd", "4i", 0.3626, 0, 0.8139], ["Pd", "4i", 0.4536, 0, 0.2767], ["Au", "4i", 0.2729, 0, 0.3597]], "relaxed_in": "r²SCAN", "before_relaxation": {"source": "a calculated one from the Alexandria database", "space_group": "C2/m", "cell": {"a": 14.528, "b": 4.092, "c": 6.411, "beta": 105.54}, "sites": [["Y", "2a", 0, 0, 0], ["Pd", "4i", 0.0905, 0, 0.4605], ["Pd", "4i", 0.1831, 0, 0.9101], ["Pd", "4i", 0.3628, 0, 0.8144], ["Pd", "4i", 0.4536, 0, 0.277], ["Au", "4i", 0.2728, 0, 0.3599]]}}, "values": {"formation_energy_eV_per_atom": -0.366, "energy_above_hull_meV_per_atom": 12, "cohesive_energy_eV_per_atom": 4.34, "band_gap_eV": 0.0, "states_at_fermi_level_per_eV_per_atom": 0.65, "unenhanced_sommerfeld_coefficient_mJ_per_K2_per_mol_of_atoms": 1.54, "density_g_per_cm3": 12.43, "volume_Å3_per_atom": 16.21, "magnetic_order": "none", "formation_energy_with_spin_orbit_eV_per_atom": -0.368, "band_gap_with_spin_orbit_eV": 0.0, "states_at_fermi_level_with_spin_orbit_per_eV_per_atom": 0.65, "dimensions_of_bonding": 3, "is_polar": false, "nearest_neighbours_Å": {"Pd–Au": 2.79, "Pd–Pd": 2.79, "Y–Pd": 2.84}, "neighbours": {"Y": "12 Pd (2 at 2.84, 6 at 2.86 and 4 at 2.88 Å) [cuboctahedron]", "Pd1": "8 Pd at 2.79 to 2.87 Å, 3 Au (2 at 2.84 and 1 at 2.86 Å) and 1 Y at 2.86 Å [cuboctahedron]", "Pd2": "3 Au (1 at 2.80 and 2 at 2.83 Å), 8 Pd at 2.81 to 2.87 Å and 1 Y at 2.84 Å [cuboctahedron]", "Pd3": "7 Pd at 2.81 to 2.88 Å, 3 Au at 2.82 Å and 2 Y at 2.86 Å [cuboctahedron]", "Pd4": "1 Au at 2.79 Å, 9 Pd at 2.79 to 2.88 Å and 2 Y at 2.88 Å [cuboctahedron]", "Au": "10 Pd at 2.79 to 2.86 Å and 2 Au at 2.89 Å [cuboctahedron]"}, "shortest_distances_of_other_pairs_Å": {"Y–Au": 3.97}, "lowest_mixture_of_other_formulas": [{"formula": "YPd6Au2", "space_group": "P4_2/mnm", "share_of_atoms": 0.818, "formation_energy_eV_per_atom": -0.463, "structure_is_from": "Alexandria"}, {"formula": "Pd", "share_of_atoms": 0.182}], "energy_above_that_mixture_meV_per_atom": 12}, "notes_on_the_results": {"notes": ["The relaxed crystal is itself among the listed phases, one from Alexandria.", "No lower state came from starting with parallel or opposed spins."]}, "run_times": {"relaxation_and_ground_state": ["The learned potential PET-MAD, first guess at the structure, which DFT may not use (11 atoms): 12 s on 4 vCPUs (Intel Xeon).", "r²SCAN single point, 5 runs (11 atoms): from 24 s (200 k-points, light settings) to 71 s (540 k-points) on 4 vCPUs (Intel Xeon), summing to 3.2 min.", "r²SCAN single point, 7 runs (11 atoms, 200 k-points, spin-polarised, light settings): 10 to 16 s each on 16 vCPUs, summing to 94 s.", "r²SCAN relaxation (11 atoms, 225 k-points, 6 steps): 23 s on 4 vCPUs (AMD EPYC 9R45).", "r²SCAN single point with band energies (11 atoms, 240 k-points, bands at 348 k-points): 11 s on 16 vCPUs (AMD EPYC).", "r²SCAN single point with density of states (11 atoms, 135 k-points, 1,080-point k-mesh for the density of states): 29 s on 4 vCPUs (Intel Xeon 6975P-C).", "r²SCAN+SOC single point with density of states (11 atoms, 135 k-points, 1,080-point k-mesh for the density of states): 62 s on 16 vCPUs (AMD EPYC).", "Together these used 62 vCPU-minutes."]}}